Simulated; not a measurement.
{"material": "Im-3m Cr(110) on P2₁/m TaSe₃(001)", "family": "joints between two conductors", "design": {"substrate": "TaSe3", "film": "Cr", "fit": 1}, "method": "One abrupt interface between two stoichiometric slabs in vacuum, at 0 K, with the film strained to the substrate. Indices are on the axes of each space group's standard setting. Each crystal was relaxed beforehand in r²SCAN+rVV10 in VASP. The learned potential PET-MAD ranked its faces and endings, and with D3 chose the arrangement, and but for magnetic metals and some other magnets set the film's thinning and inner displacements and each slab's far face, which DFT holds as they are. r²SCAN+rVV10 in our DFT code (PAW, 480 eV, dipole correction) relaxed up to 6 Å on each side of the interface, and the same atoms of each slab alone, for up to three pairs of endings. The values are those of the pair with the highest work of separation less the cost of its two cuts, which is the potential's less what the bare slabs gain in DFT.", "check_against_measurements": {"summary": "The works were compared with published values for 30 pairs. The 6 pairs of solid elements, whose values rest on estimated surface energies, were 0.27 J/m² off (root mean square), but the 24 of a metal on a carbide, nitride or boride, mostly measured as liquid drops and then raised by 28% (the median by which the solid metals' calculated surface energies exceed their liquids' measured surface tensions), were 1.3 J/m² too high on average, and their differences hardly beat predicting none (1.15 against 1.26 J/m²). The work functions of 41 faces, nearly all of elements, were 0.31 eV off, and 0.11 eV too low on average. Works between other compounds, and the distance, are unchecked. About a fifth of the library was added after this comparison: most of its magnets, ordered alloys and semimetals, every crystal of over 24 atoms, and those with Pr, Nd or a noble gas.", "properties": {"work of separation": {"bar": "missed, with an error in a change of 1.18 J/m², against a bar of 0.45 and 1.44 for predicting no change", "least_change_taken_as_resolved": "1.45 J/m²"}, "contact potential": {"bar": "missed, with an error in a change of 0.41 eV, against a bar of 0.30 and 0.82 for predicting no change", "least_change_taken_as_resolved": "0.45 eV"}}}, "warnings": ["r²SCAN makes chromium's moments several times too large, and its real order is a spin-density wave, so these values needn't be real chromium's.", "Chromium's calculated lattice constant is 2.3% over the measured one, so the strains aren't real chromium's.", "Nothing tests how far the two crystals would react in time, or whether this interface could be grown. Other faces, endings or oxygen contents can give very different values."], "substrate": {"formula": "TaSe3", "space_group": "P2_1/m", "lattice_lengths_A": [9.876, 3.516, 10.539], "face": "(001)", "cells_in_the_ending": 1, "outer_planes_before_relaxing": "Se, Se₂ at 0.6 Å, Ta at 1.1 Å, Ta at 2.5 Å", "on_the_relaxed_bare_face": "each element's outermost atom lies at a depth of 0.0 Å for Se and 1.4 Å for Ta", "bare_work_function_eV": 5.6}, "film": {"formula": "Cr", "space_group": "Im-3m", "lattice_lengths_A": [2.951, 2.951, 2.951], "face": "(110)", "cells_in_the_ending": 1, "outer_planes_before_relaxing": "Cr₂, Cr₂ at 2.1 Å", "space_group_note": "The group is that without the spins. The cell was relaxed in a magnetic order of lower symmetry.", "note": "The lattice lengths are the unstrained crystal's, and the bare levels the strained film's.", "bare_work_function_eV": 5.03}, "fit": "6 cells of Cr(110) on 2 of TaSe₃(001), with [1-12] along [010], in 69.4 Å² and 136 atoms; the film is strained by −2.7% and −3.4% in the plane and +3.4% along its normal", "values": {"work_of_separation_J_per_m2": 2.26, "shortest_distance_across_A": 2.41, "contact_potential_eV": -0.58}, "standard_errors": {}, "definitions": {"work_of_separation_J_per_m2": "The energy to part the interface into two relaxed slabs, with the film still strained.", "shortest_distance_across_A": "The shortest distance between an atom of the substrate and one of the film.", "contact_potential_eV": "The film's work function less the substrate's, on the bare faces that join."}, "search": ["the learned potential PET-MAD, with D3's dispersion, relaxed 32 placings, and has a work of separation of 2.90 J/m² for this one", "TaSe₃ ends, before relaxing and in one cell of its face, in Se, Se₂ at 0.6 Å, Ta at 1.1 Å, Ta at 2.5 Å", "Cr ends, before relaxing and in one cell of its face, in Cr₂, Cr₂ at 2.1 Å", "the potential has no spin, and was given V in place of Cr", "in the search, magnetic Cr kept its bulk's structure throughout"], "other_endings": [], "bonding": "shortest distance across 2.41 Å (Cr–Se, the film's atom first); contacts within 1.17 times their covalent radii and 0.7 Å of both atoms' shortest: Cr–Se 20.2 per nm² at 2.41–3.02 Å, Cr–Ta 4.3 per nm² at 3.12–3.16 Å", "magnetism": ["bulk Cr is antiferromagnetic, with 2.7 µB on Cr, which came lowest from 3 collinear starts in VASP's r²SCAN before it was relaxed, by 293 meV for each magnetic atom; longer and non-collinear orders weren't tried, and the real crystal's may differ", "in our DFT code's spheres, which differ from VASP's, its magnetic atoms nearest the interface have 2.4 to 2.7 µB on Cr, against 2.8 µB on Cr at the bare face; inside the slab they have 2.3 µB on Cr", "Cr's cells are counted as magnetic ones, and its slab's moments needn't cancel", "with spins started as in the bulk, the joined cell has −0.3 µB, and its parts 0.0"], "moments_of_the_structures_atoms_bohr_magnetons": [-0.0, 0.0, -0.0, -0.0, -0.0, -0.0, -0.0, -0.0, 0.0, -0.0, -0.0, -0.0, -0.01, -0.0, 0.0, 0.0, -0.01, 0.0, -0.01, -0.0, -0.0, -0.02, -0.0, 0.0, -0.0, 0.01, 0.0, -0.02, 0.01, 0.0, -0.02, -0.0, -0.0, -0.0, 0.0, -0.0, -0.0, -0.0, 0.0, 0.0, 0.0, 0.0, 0.0, -0.0, 0.0, -0.0, -0.0, 0.0, 0.0, 0.0, -0.01, 0.0, -0.0, 0.0, -0.0, -0.0, 0.0, -0.0, -0.0, -0.02, -0.03, 0.0, 0.01, -0.0, 2.82, -2.82, 2.38, -2.37, 2.3, -2.29, 2.25, -2.24, 2.18, -2.2, 2.46, -2.39, 2.82, -2.82, 2.37, -2.38, 2.29, -2.29, 2.23, -2.23, 2.23, -2.23, 2.55, -2.65, 2.82, -2.82, 2.37, -2.38, 2.3, -2.29, 2.24, -2.25, 2.25, -2.19, 2.44, -2.57, 2.82, -2.82, 2.38, -2.37, 2.29, -2.3, 2.24, -2.24, 2.27, -2.22, 2.59, -2.68, 2.82, -2.82, 2.38, -2.37, 2.29, -2.29, 2.24, -2.23, 2.24, -2.25, 2.59, -2.65, 2.82, -2.82, 2.38, -2.37, 2.3, -2.3, 2.25, -2.24, 2.18, -2.28, 2.55, -2.51], "structure": {"cell_A": [[7.032, 0.0, 0.0], [0.0, 9.876, 0.0], [0.0, 0.0, 44.8]], "symbols": "Se Se Se Ta Ta Se Se Se Se Se Se Ta Ta Se Se Se Se Se Se Ta Ta Se Se Se Se Se Se Ta Ta Se Se Se Se Se Se Ta Ta Se Se Se Se Se Se Ta Ta Se Se Se Se Se Se Ta Ta Se Se Se Se Se Se Ta Ta Se Se Se Cr Cr Cr Cr Cr Cr Cr Cr Cr Cr Cr Cr Cr Cr Cr Cr Cr Cr Cr Cr Cr Cr Cr Cr Cr Cr Cr Cr Cr Cr Cr Cr Cr Cr Cr Cr Cr Cr Cr Cr Cr Cr Cr Cr Cr Cr Cr Cr Cr Cr Cr Cr Cr Cr Cr Cr Cr Cr Cr Cr Cr Cr Cr Cr Cr Cr Cr Cr Cr Cr Cr Cr", "substrate_atoms": 64, "positions_from_the_learned_potential_A": [[2.63, 9.42, 6.8], [2.63, 6.3, 7.49], [0.88, 3.51, 7.74], [0.88, 8.17, 8.2], [2.64, 4.4, 9.48], [2.64, 9.16, 9.88], [0.88, 2.49, 10.03], [0.88, 6.25, 10.19], [2.64, 4.48, 12.23], [2.64, 8.24, 12.33], [0.88, 1.61, 12.6], [0.88, 6.35, 12.93], [2.64, 2.58, 14.31], [2.64, 7.17, 14.67], [0.88, 4.47, 14.92], [0.88, 0.93, 15.4], [2.64, 2.91, 17.12], [2.64, 9.25, 17.59], [0.88, 6.55, 17.84], [0.88, 1.26, 18.2], [2.64, 7.37, 19.59], [2.64, 2.24, 19.91], [0.88, 5.48, 20.19], [0.88, 9.24, 20.29], [2.66, 7.5, 22.29], [2.6, 1.29, 22.35], [0.89, 4.49, 22.54], [0.85, 9.28, 23.02], [2.6, 4.92, 24.46], [2.51, 9.78, 25.0], [1.04, 6.94, 24.92], [0.66, 3.25, 25.12], [6.15, 9.42, 6.8], [6.15, 6.3, 7.49], [4.39, 3.51, 7.74], [4.39, 8.17, 8.2], [6.15, 4.4, 9.48], [6.15, 9.16, 9.88], [4.4, 2.49, 10.03], [4.39, 6.25, 10.19], [6.15, 4.48, 12.23], [6.15, 8.24, 12.33], [4.39, 1.61, 12.6], [4.39, 6.35, 12.93], [6.15, 2.58, 14.31], [6.15, 7.17, 14.67], [4.39, 4.47, 14.92], [4.39, 0.93, 15.4], [6.15, 2.91, 17.12], [6.15, 9.25, 17.59], [4.39, 6.55, 17.84], [4.39, 1.26, 18.2], [6.15, 7.37, 19.59], [6.15, 2.24, 19.91], [4.39, 5.48, 20.19], [4.39, 9.24, 20.29], [6.1, 7.46, 22.38], [6.16, 1.26, 22.49], [4.46, 4.4, 22.75], [4.35, 9.38, 22.97], [6.24, 5.22, 24.44], [6.01, 9.49, 25.12], [4.28, 6.78, 25.2], [3.88, 2.68, 25.28], [6.31, 3.85, 38.0], [6.31, 6.32, 38.0], [5.13, 5.49, 35.84], [0.45, 4.67, 35.84], [6.31, 3.85, 33.69], [6.31, 6.32, 33.69], [5.13, 5.49, 31.53], [0.45, 4.67, 31.53], [6.31, 3.85, 29.37], [6.31, 6.32, 29.37], [5.13, 5.49, 27.22], [0.45, 4.67, 27.22], [6.31, 8.79, 38.0], [6.31, 1.38, 38.0], [5.13, 0.56, 35.84], [0.45, 9.61, 35.84], [6.31, 8.79, 33.69], [6.31, 1.38, 33.69], [5.13, 0.56, 31.53], [0.45, 9.61, 31.53], [6.31, 8.79, 29.37], [6.31, 1.38, 29.37], [5.13, 0.56, 27.22], [0.45, 9.61, 27.22], [1.62, 5.49, 38.0], [1.62, 7.96, 38.0], [0.45, 7.14, 35.84], [2.79, 6.32, 35.84], [1.62, 5.49, 33.69], [1.62, 7.96, 33.69], [0.45, 7.14, 31.53], [2.79, 6.32, 31.53], [1.62, 5.49, 29.37], [1.62, 7.96, 29.37], [0.45, 7.14, 27.22], [2.79, 6.32, 27.22], [1.62, 0.56, 38.0], [1.62, 3.02, 38.0], [0.45, 2.2, 35.84], [2.79, 1.38, 35.84], [1.62, 0.56, 33.69], [1.62, 3.02, 33.69], [0.45, 2.2, 31.53], [2.79, 1.38, 31.53], [1.62, 0.56, 29.37], [1.62, 3.02, 29.37], [0.45, 2.2, 27.22], [2.79, 1.38, 27.22], [3.96, 7.14, 38.0], [3.96, 9.61, 38.0], [2.79, 8.79, 35.84], [5.13, 7.96, 35.84], [3.96, 7.14, 33.69], [3.96, 9.61, 33.69], [2.79, 8.79, 31.53], [5.13, 7.96, 31.53], [3.96, 7.14, 29.37], [3.96, 9.61, 29.37], [2.79, 8.79, 27.22], [5.13, 7.96, 27.22], [3.96, 2.2, 38.0], [3.96, 4.67, 38.0], [2.79, 3.85, 35.84], [5.13, 3.02, 35.84], [3.96, 2.2, 33.69], [3.96, 4.67, 33.69], [2.79, 3.85, 31.53], [5.13, 3.02, 31.53], [3.96, 2.2, 29.37], [3.96, 4.67, 29.37], [2.79, 3.85, 27.22], [5.13, 3.02, 27.22]], "relaxed_positions_A": [[2.63, 9.42, 6.8], [2.63, 6.3, 7.49], [0.88, 3.51, 7.74], [0.88, 8.17, 8.2], [2.64, 4.4, 9.48], [2.64, 9.16, 9.88], [0.88, 2.49, 10.03], [0.88, 6.25, 10.19], [2.64, 4.48, 12.23], [2.64, 8.24, 12.33], [0.88, 1.61, 12.6], [0.88, 6.35, 12.93], [2.64, 2.58, 14.31], [2.64, 7.17, 14.67], [0.88, 4.47, 14.92], [0.88, 0.93, 15.4], [2.64, 2.91, 17.12], [2.64, 9.25, 17.59], [0.88, 6.55, 17.84], [0.88, 1.26, 18.2], [2.64, 7.37, 19.59], [2.64, 2.24, 19.91], [0.88, 5.48, 20.19], [0.88, 9.24, 20.29], [2.65, 7.5, 22.38], [2.64, 1.33, 22.36], [0.88, 4.52, 22.53], [0.84, 9.35, 23.08], [2.62, 5.3, 24.31], [2.65, 10.06, 24.98], [0.88, 7.18, 24.97], [0.85, 3.55, 25.21], [6.15, 9.42, 6.8], [6.15, 6.3, 7.49], [4.39, 3.51, 7.74], [4.39, 8.17, 8.2], [6.15, 4.4, 9.48], [6.15, 9.16, 9.88], [4.4, 2.49, 10.03], [4.39, 6.25, 10.19], [6.15, 4.48, 12.23], [6.15, 8.24, 12.33], [4.39, 1.61, 12.6], [4.39, 6.35, 12.93], [6.15, 2.58, 14.31], [6.15, 7.17, 14.67], [4.39, 4.47, 14.92], [4.39, 0.93, 15.4], [6.15, 2.91, 17.12], [6.15, 9.25, 17.59], [4.39, 6.55, 17.84], [4.39, 1.26, 18.2], [6.15, 7.37, 19.59], [6.15, 2.24, 19.91], [4.39, 5.48, 20.19], [4.39, 9.24, 20.29], [6.14, 7.47, 22.37], [6.16, 1.37, 22.38], [4.39, 4.55, 22.54], [4.42, 9.4, 23.03], [6.15, 5.32, 24.28], [6.11, 10.05, 24.96], [4.41, 7.06, 25.2], [4.32, 3.5, 25.19], [6.34, 4.03, 37.92], [6.34, 6.5, 37.92], [5.17, 5.67, 35.76], [0.48, 4.85, 35.76], [6.34, 4.03, 33.61], [6.34, 6.5, 33.61], [5.16, 5.68, 31.5], [0.48, 4.85, 31.5], [6.34, 4.05, 29.4], [6.33, 6.49, 29.4], [5.19, 5.67, 27.23], [0.42, 4.88, 27.26], [6.34, 8.97, 37.92], [6.34, 1.56, 37.92], [5.17, 0.74, 35.76], [0.48, 9.79, 35.76], [6.34, 8.97, 33.61], [6.34, 1.56, 33.61], [5.17, 0.74, 31.5], [0.48, 9.79, 31.51], [6.35, 8.97, 29.41], [6.35, 1.55, 29.42], [5.2, 0.75, 27.3], [0.48, 9.78, 27.29], [1.65, 5.67, 37.92], [1.65, 8.14, 37.92], [0.48, 7.32, 35.76], [2.82, 6.5, 35.76], [1.65, 5.67, 33.61], [1.65, 8.14, 33.61], [0.48, 7.32, 31.5], [2.82, 6.5, 31.5], [1.65, 5.67, 29.37], [1.65, 8.14, 29.39], [0.47, 7.33, 27.34], [2.79, 6.51, 27.21], [1.65, 0.74, 37.92], [1.65, 3.2, 37.92], [0.48, 2.38, 35.76], [2.82, 1.56, 35.76], [1.65, 0.74, 33.61], [1.65, 3.2, 33.61], [0.48, 2.38, 31.5], [2.82, 1.56, 31.5], [1.66, 0.73, 29.4], [1.66, 3.21, 29.38], [0.52, 2.37, 27.37], [2.83, 1.54, 27.24], [4.0, 7.32, 37.92], [4.0, 9.79, 37.92], [2.82, 8.97, 35.76], [5.17, 8.14, 35.76], [4.0, 7.32, 33.61], [4.0, 9.79, 33.61], [2.83, 8.96, 31.5], [5.17, 8.14, 31.5], [3.99, 7.32, 29.39], [4.0, 9.8, 29.4], [2.83, 8.97, 27.3], [5.16, 8.16, 27.35], [4.0, 2.38, 37.92], [4.0, 4.85, 37.92], [2.82, 4.03, 35.76], [5.17, 3.2, 35.76], [4.0, 2.38, 33.61], [4.0, 4.85, 33.61], [2.82, 4.03, 31.49], [5.16, 3.21, 31.5], [3.99, 2.38, 29.39], [3.98, 4.87, 29.37], [2.84, 4.08, 27.21], [5.19, 3.16, 27.41]], "largest_force_eV_per_A": 0.077}, "run_times": ["structure search with the learned potential PET-MAD and D3 (136 atoms): 203 s on 16 vCPUs (AMD EPYC).", "r²SCAN+rVV10 relaxation of a slab in our DFT code, 4 runs (64 to 136 atoms): 48 to 2,238 s each on 16 vCPUs (AMD EPYC, Intel Xeon).", "r²SCAN+rVV10 single point of a slab in our DFT code (136 atoms): 497 s on 60 vCPUs (AMD EPYC).", "r²SCAN+rVV10 single point of a slab in our DFT code, 2 runs (64 to 72 atoms): 83 to 110 s each on 16 vCPUs (AMD EPYC)."]}